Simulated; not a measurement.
{"material": "amorphous SiO₂/largely crystalline HfO₂ with an oxide layer of 50% Ce and 50% Sn", "family": "dipole layers between amorphous silica and largely crystalline hafnia", "design": {"dopant": "Sn", "codopant": "Ce", "share": 50}, "added_cations_1e14_per_cm2": {"Ce": 3.63, "Sn": 3.63}, "method": "Learned potentials made this structure. NEP89 quenched the two films, and PET-MAD relaxed them, and then, with every mass set to 25 u, melted the middle of the stack at 5000 K, held it at 3200 K for 4.5 ps, cooled it to 1400 K in 9 ps and then to 100 K, and relaxed it. r²SCAN at 500 eV (PAW, Γ point, dipole correction) then relaxed it for up to 12 steps, towards 0.12 eV/Å. Atoms tagged 0 stayed where the potentials put them, and those tagged 2 moved as one body. The undoped stacks' and crystalline oxides' values were calculated beforehand in the DFT code, with the same PAW files. A threshold shift is the vacuum step of a blank, which is the same stack with a layer of HfO₂, less this stack's.", "check_against_measurements": "This method missed its check: for six elements, differences between mean shifts were 0.32 V off, where 0.25 was allowed and predicting no change gives 0.44. That supports a large change's direction, and not its size. The other quantities are unchecked. No measured shift was compared for Ce. No measured shift was compared for Sn.", "limits": "There is no silicon channel, gate metal or fixed charge, and the layer was put at the interface by hand. The potentials have no explicit long-range electrostatics. PET-MAD's energies favour large dipoles more than r²SCAN's do, so it probably exaggerates differences between layers. The slab's free faces can set its gap. The melt's height is fixed by an assumed volume for each oxide, which the added thickness mostly repeats.", "note": "This is one small glass. Its step scatters from glass to glass by 0.6 to 1.2 V, depending on the layer, so only the mean of many is a prediction. A state's shares are as the DFT code divides it among the atoms, and another division would give other shares.", "zero_of_the_shifts": "The blank only adds HfO₂ to HfO₂, which should shift nothing, yet its vacuum step lies 0.26 ± 0.05 V from that of the stack with no layer, for an unknown cause. So the zero of these shifts is unsure by about that much, and those from the blank were mostly more negative than the measured ones.", "threshold_shift_of_all_cells_V": {"mean": -0.331, "standard_error": 0.055, "cells": 119, "mean_from_the_stack_with_no_layer": -0.073}, "r2SCAN": {"vacuum_step_hafnia_less_silica_eV": -2.318, "slab_gap_eV": 1.488, "highest_filled_state_shares": {"O": 0.94, "Si": 0.03, "Hf": 0.0, "Ce": 0.03, "Sn": 0.0}, "lowest_empty_state_shares": {"O": 0.05, "Si": 0.0, "Hf": 0.0, "Ce": 0.95, "Sn": 0.0}, "threshold_shift_V": 0.319, "largest_force_left_eV_per_angstrom": 0.066, "dopants": {"Ce": {"effective_coordination_number": 6.0, "oxygen_bond_angstrom": 2.271, "share_of_its_oxygens_on_Si": 0.25, "share_of_its_oxygens_on_Hf": 0.62}, "Sn": {"effective_coordination_number": 4.61, "oxygen_bond_angstrom": 2.002, "share_of_its_oxygens_on_Si": 0.41, "share_of_its_oxygens_on_Hf": 0.41}}, "Si_O_Si_bridges": 40, "oxygens_on_one_Si": 16, "O_O_bonds": 0}, "HSE06_on_that_structure": {"vacuum_step_hafnia_less_silica_eV": -2.508, "slab_gap_eV": 2.945}, "structure_from_the_learned_potentials": {"cell_angstrom": [10.5, 10.5, 29.0], "elements": "O O O O Si O O Si O O O Si O O Si O O Si O O O O O O O O O O Si O Si O Si O O Si O Si O O O O Si O Si O O Si O O Si Si Si O O Si O O O O O Si Si O Si Si O Si Si Si O O O O O O O O O O O Hf Hf O Hf Hf O O O O O O O O O O O O O Hf O Hf O Hf O O O Hf O O O O Hf O O O O O Hf O Hf O Hf Hf Hf Hf Hf Hf Hf Hf O O O Hf Hf O O Hf O O O Hf O Hf Ce O Sn O O Sn O O O Ce O O O Sn O O O O Ce O Ce O O Sn", "tags": "101111010100111100110011010010011000100010010101010101110000000101001001112111112221212111222121222222121211122211112212112111112122122222221112111111111111111111111111", "positions_angstrom": [[2.039, 4.147, 10.252], [8.316, 8.392, 5.256], [6.669, 2.949, 11.891], [1.016, 10.149, 17.126], [10.287, 3.962, 13.449], [3.177, 9.873, 15.685], [6.318, 6.711, 5.077], [3.592, 4.295, 10.72], [1.421, 1.264, 5.331], [5.584, 8.884, 10.068], [6.534, 1.057, 5.756], [5.37, 5.598, 5.769], [3.538, 10.241, 9.789], [4.263, 5.242, 9.52], [5.906, 10.225, 13.729], [0.435, 3.326, 12.07], [9.181, 1.003, 5.397], [1.27, 0.757, 8.628], [7.128, 2.18, 14.349], [1.035, 1.789, 9.844], [0.269, 9.429, 5.532], [5.67, 9.144, 5.564], [9.011, 7.722, 12.183], [3.229, 7.608, 8.657], [2.613, 5.385, 7.372], [6.798, 6.85, 11.181], [7.86, 4.992, 7.933], [8.038, 2.604, 7.114], [7.223, 3.428, 13.35], [3.978, 0.631, 5.532], [2.709, 4.539, 5.988], [9.057, 6.185, 9.884], [2.646, 8.864, 9.632], [3.137, 3.019, 6.285], [5.168, 0.045, 7.829], [8.206, 8.943, 8.156], [1.282, 9.657, 9.172], [0.126, 0.5, 5.914], [1.202, 4.577, 5.395], [2.591, 0.856, 7.701], [5.008, 8.815, 13.56], [9.595, 8.329, 7.577], [6.825, 8.054, 5.838], [8.698, 4.044, 13.184], [2.78, 1.459, 6.2], [5.888, 1.051, 10.103], [8.992, 4.563, 5.594], [8.298, 7.36, 10.746], [10.44, 6.802, 5.603], [3.902, 5.225, 12.016], [10.389, 5.257, 6.076], [0.288, 9.73, 15.76], [3.793, 6.082, 8.212], [0.174, 2.956, 14.648], [9.817, 3.736, 9.705], [5.52, 1.899, 11.432], [3.939, 5.173, 5.1], [8.042, 10.459, 7.59], [7.034, 8.044, 7.467], [0.086, 0.824, 7.527], [4.993, 6.322, 7.169], [9.786, 8.22, 5.962], [7.77, 4.099, 6.584], [8.261, 8.689, 9.754], [9.235, 4.966, 8.803], [5.108, 10.296, 9.428], [6.305, 4.276, 5.925], [5.329, 0.082, 6.206], [0.68, 3.263, 10.466], [7.97, 1.132, 6.479], [10.423, 5.112, 7.711], [2.814, 8.13, 11.079], [7.953, 3.967, 16.309], [9.808, 3.493, 20.293], [5.749, 7.046, 23.869], [2.399, 9.123, 19.118], [7.046, 3.551, 19.339], [10.178, 0.014, 20.08], [4.722, 0.145, 20.284], [7.348, 0.336, 19.635], [8.512, 1.794, 22.106], [1.792, 8.791, 23.495], [4.378, 0.043, 22.396], [5.662, 0.17, 15.273], [9.625, 3.544, 22.396], [8.572, 3.389, 18.047], [5.79, 5.289, 21.913], [9.844, 8.533, 18.3], [9.895, 1.828, 18.189], [9.77, 7.01, 20.307], [8.191, 7.04, 23.921], [2.939, 0.042, 23.92], [3.262, 5.293, 22.107], [9.559, 5.288, 18.264], [0.498, 7.044, 23.867], [2.934, 6.896, 14.037], [5.749, 3.542, 23.87], [0.541, 8.79, 21.91], [2.939, 3.542, 23.923], [1.791, 5.292, 23.495], [8.19, 0.042, 23.919], [7.044, 8.791, 23.496], [2.419, 7.344, 16.672], [1.792, 1.79, 23.495], [1.668, 6.749, 19.534], [0.54, 5.293, 21.909], [7.575, 1.553, 17.394], [0.626, 8.646, 19.793], [4.549, 7.067, 20.213], [3.262, 1.794, 22.107], [8.514, 8.792, 22.106], [8.511, 5.293, 22.105], [8.756, 8.354, 14.036], [6.289, 4.654, 13.943], [4.663, 3.504, 20.2], [4.883, 1.516, 17.897], [8.19, 3.544, 23.923], [5.79, 1.784, 21.913], [5.78, 5.32, 19.664], [0.539, 1.783, 21.911], [6.799, 5.542, 15.821], [4.205, 5.397, 18.333], [7.042, 1.79, 23.497], [8.417, 7.042, 18.611], [3.304, 7.259, 18.489], [0.378, 5.224, 19.812], [0.66, 1.897, 19.749], [3.041, 10.471, 17.629], [4.376, 3.543, 22.399], [5.873, 1.787, 19.718], [2.939, 7.042, 23.921], [5.79, 8.79, 21.913], [2.383, 1.371, 19.032], [9.628, 0.043, 22.394], [7.042, 5.292, 23.497], [3.262, 8.792, 22.106], [0.499, 3.544, 23.865], [4.377, 7.044, 22.396], [5.749, 0.043, 23.869], [0.498, 0.042, 23.867], [5.043, 6.516, 15.586], [8.789, 10.426, 18.065], [6.854, 5.879, 17.852], [9.628, 7.043, 22.394], [3.311, 3.413, 17.794], [4.504, 8.804, 17.835], [3.984, 8.173, 15.252], [7.441, 8.784, 18.036], [7.96, 6.976, 15.131], [1.742, 1.784, 14.723], [2.377, 4.714, 15.869], [7.43, 9.702, 13.531], [5.322, 0.789, 12.622], [4.806, 7.467, 11.488], [0.211, 8.161, 15.079], [2.584, 1.822, 16.497], [9.174, 9.926, 16.008], [1.377, 6.412, 15.197], [3.132, 2.787, 13.778], [5.089, 3.635, 16.139], [1.582, 3.804, 19.122], [0.759, 0.108, 14.465], [5.97, 8.966, 19.631], [0.273, 5.474, 13.846], [3.95, 4.658, 14.265], [7.126, 6.941, 20.09], [4.24, 2.826, 10.971], [6.155, 1.911, 16.07]]}, "structure_after_r2SCAN": {"cell_angstrom": [10.5, 10.5, 29.0], "elements": "O O O O Si O O Si O O O Si O O Si O O Si O O O O O O O O O O Si O Si O Si O O Si O Si O O O O Si O Si O O Si O O Si Si Si O O Si O O O O O Si Si O Si Si O Si Si Si O O O O O O O O O O O Hf Hf O Hf Hf O O O O O O O O O O O O O Hf O Hf O Hf O O O Hf O O O O Hf O O O O O Hf O Hf O Hf Hf Hf Hf Hf Hf Hf Hf O O O Hf Hf O O Hf O O O Hf O Hf Ce O Sn O O Sn O O O Ce O O O Sn O O O O Ce O Ce O O Sn", "tags": "101111010100111100110011010010011000100010010101010101110000000101001001112111112221212111222121222222121211122211112212112111112122122222221112111111111111111111111111", "positions_angstrom": [[1.954, 4.176, 10.176], [8.316, 8.392, 5.256], [6.531, 2.991, 11.656], [0.888, 10.242, 16.82], [10.149, 3.941, 13.307], [2.981, 9.88, 15.339], [6.318, 6.711, 5.077], [3.518, 4.247, 10.593], [1.421, 1.264, 5.331], [5.588, 8.823, 9.988], [6.534, 1.057, 5.756], [5.37, 5.598, 5.769], [3.552, 10.214, 9.802], [4.273, 5.184, 9.461], [5.774, 10.232, 13.498], [0.4, 3.246, 12.02], [9.181, 1.003, 5.397], [1.27, 0.757, 8.628], [6.98, 2.203, 14.078], [1.031, 1.772, 9.846], [0.269, 9.429, 5.532], [5.67, 9.144, 5.564], [9.053, 7.775, 12.112], [3.244, 7.594, 8.683], [2.613, 5.385, 7.372], [6.835, 6.817, 11.174], [7.86, 4.992, 7.933], [8.038, 2.604, 7.114], [7.101, 3.462, 13.097], [3.978, 0.631, 5.532], [2.709, 4.539, 5.988], [9.091, 6.192, 9.873], [2.631, 8.855, 9.646], [3.137, 3.019, 6.285], [5.168, 0.045, 7.829], [8.206, 8.943, 8.156], [1.286, 9.66, 9.173], [0.126, 0.5, 5.914], [1.202, 4.577, 5.395], [2.591, 0.856, 7.701], [4.911, 8.811, 13.341], [9.595, 8.329, 7.577], [6.825, 8.054, 5.838], [8.592, 4.026, 12.928], [2.78, 1.459, 6.2], [5.915, 0.998, 10.03], [8.992, 4.563, 5.594], [8.315, 7.363, 10.714], [10.44, 6.802, 5.603], [3.838, 5.166, 11.884], [10.389, 5.257, 6.076], [0.244, 9.782, 15.425], [3.793, 6.082, 8.212], [0.01, 2.972, 14.549], [9.766, 3.705, 9.686], [5.415, 1.893, 11.262], [3.939, 5.173, 5.1], [8.042, 10.459, 7.59], [7.034, 8.044, 7.467], [0.086, 0.824, 7.527], [4.993, 6.322, 7.169], [9.786, 8.22, 5.962], [7.77, 4.099, 6.584], [8.254, 8.7, 9.75], [9.235, 4.966, 8.803], [5.109, 10.245, 9.396], [6.305, 4.276, 5.925], [5.329, 0.082, 6.206], [0.636, 3.242, 10.414], [7.97, 1.132, 6.479], [10.423, 5.112, 7.711], [2.789, 8.106, 11.075], [7.846, 4.03, 15.924], [9.634, 3.54, 19.842], [5.591, 7.079, 23.425], [2.315, 9.147, 18.748], [6.914, 3.593, 18.928], [10.026, 0.045, 19.617], [4.582, 0.175, 19.837], [7.24, 0.362, 19.269], [8.353, 1.828, 21.662], [1.633, 8.825, 23.051], [4.22, 0.076, 21.952], [5.544, 0.147, 15.052], [9.467, 3.578, 21.952], [8.466, 3.433, 17.645], [5.632, 5.322, 21.469], [9.75, 8.545, 17.84], [9.8, 1.885, 17.748], [9.619, 7.059, 19.861], [8.033, 7.074, 23.477], [2.781, 0.075, 23.475], [3.104, 5.326, 21.663], [9.446, 5.346, 17.813], [0.34, 7.078, 23.423], [2.823, 6.893, 13.779], [5.591, 3.575, 23.426], [0.383, 8.824, 21.466], [2.781, 3.575, 23.479], [1.633, 5.325, 23.051], [8.032, 0.075, 23.475], [6.885, 8.824, 23.052], [2.263, 7.367, 16.353], [1.633, 1.823, 23.051], [1.528, 6.783, 19.147], [0.381, 5.326, 21.465], [7.453, 1.604, 17.056], [0.506, 8.682, 19.347], [4.432, 7.107, 19.805], [3.104, 1.827, 21.662], [8.355, 8.825, 21.662], [8.353, 5.326, 21.661], [8.664, 8.508, 13.887], [6.185, 4.71, 13.655], [4.521, 3.523, 19.761], [4.766, 1.499, 17.526], [8.032, 3.577, 23.478], [5.631, 1.817, 21.469], [5.666, 5.344, 19.249], [0.381, 1.817, 21.467], [6.724, 5.622, 15.466], [4.082, 5.426, 17.95], [6.884, 1.824, 23.053], [8.29, 7.095, 18.167], [3.182, 7.268, 18.136], [0.225, 5.271, 19.378], [0.524, 1.948, 19.323], [2.954, 10.514, 17.279], [4.218, 3.577, 21.955], [5.778, 1.818, 19.315], [2.781, 7.075, 23.476], [5.632, 8.823, 21.468], [2.264, 1.421, 18.665], [9.47, 0.076, 21.95], [6.884, 5.325, 23.053], [3.104, 8.826, 21.662], [0.341, 3.577, 23.421], [4.219, 7.077, 21.952], [5.591, 0.077, 23.424], [0.34, 0.076, 23.423], [4.937, 6.537, 15.27], [8.701, 10.477, 17.693], [6.712, 5.91, 17.485], [9.47, 7.076, 21.95], [3.173, 3.435, 17.458], [4.386, 8.777, 17.378], [3.858, 8.193, 15.002], [7.341, 8.854, 17.635], [7.91, 7.102, 14.993], [1.606, 1.831, 14.393], [2.219, 4.728, 15.636], [7.295, 9.757, 13.246], [5.136, 0.833, 12.473], [4.805, 7.403, 11.37], [0.156, 8.212, 14.801], [2.496, 1.837, 16.142], [9.104, 9.98, 15.611], [1.244, 6.434, 14.903], [2.994, 2.819, 13.466], [4.955, 3.649, 15.855], [1.437, 3.834, 18.756], [0.666, 0.151, 14.106], [5.848, 8.999, 19.207], [0.121, 5.464, 13.637], [3.825, 4.679, 14.056], [7.004, 7.003, 19.666], [4.119, 2.757, 10.756], [5.995, 1.921, 15.765]]}, "run_times": ["melt and quench of 2 cells with the learned potential PET-MAD, 64 runs (168 atoms): 2,200 to 5,643 s each on 4 vCPUs (AMD EPYC, Intel Xeon).", "r²SCAN relaxation, 127 runs (168 atoms): 482 to 7,716 s each on 16 vCPUs (AMD EPYC, Intel Xeon).", "HSE06 single point, 4 runs (168 atoms): 494 to 1,278 s each on 16 vCPUs (AMD EPYC, Intel Xeon)."]}